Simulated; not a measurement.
{"formula": "Hg2ZnTe3", "space_group": "Cc", "property": "surface energy and band edges", "of": {"face": "(1 0 1)", "terminations": ["Te, with Hg2ZnTe at 0.11 Å beneath it as cut", "Te, with Hg2ZnTe at 0.12 Å beneath it as cut"]}, "method": {"name": "r²SCAN+rVV10 on a slab, with HSE06 for the band edges that are marked so", "program": "dft", "known_error": "In our tests on ten faces, ionisation energies were on average 0.4 eV off in HSE06 and 0.8 in r²SCAN, and up to 1.1 and 1.7 too low (MgO), and seven faces' affinities 0.3 and 0.4 eV off on average, and up to 0.9 and 1.2; the surface energy is untested."}, "notes": ["The cut breaks 4.7 Hg–Te (2.82 to 2.83 Å) and 2.3 Zn–Te (2.63 to 2.65 Å) bonds per nm², for the two new faces together.", "The slab's two sides differ, so its energy and stress are their means, and any pair of numbers is in the order of the terminations.", "The slab is bare and stoichiometric. A learned potential (PET-OMat) chose its cut and starting positions, from which r²SCAN+rVV10 relaxed it, with its middle held. A reconstruction may have been missed.", "The remaining notes are on the crystal's structure and ground state.", "With spin–orbit coupling a gap in r²SCAN+rVV10 is usually too narrow, so it needn't be nearer the real one than the gap without."], "caution": "Some of these results are doubtful; see the notes after them.", "structure": {"cell": {"a": 7.79, "b": 13.539, "c": 7.785, "beta": 109.25}, "sites": [["Hg", "4a", 0, 0.0847, 0], ["Hg", "4a", 0.0037, 0.2551, 0.4996], ["Zn", "4a", 0.0009, 0.42, 0.9984], ["Te", "4a", 0.1163, 0.4261, 0.3588], ["Te", "4a", 0.1212, 0.2603, 0.8824], ["Te", "4a", 0.1428, 0.0846, 0.3833]], "relaxed_in": "r²SCAN+rVV10", "starting_structure": "a calculated one from the Alexandria database", "slab": {"atoms": 96, "thickness_A": 18.0, "surface_cell": {"a": 12.7, "b": 13.54, "gamma": 90.0}}}, "values": {"mean_surface_energy_J_per_m2": 0.31, "ionisation_energy_eV": [5.12, 5.12], "electron_affinity_eV": [4.91, 4.91], "ionisation_energy_hse06_eV": [5.34, 5.34], "electron_affinity_hse06_eV": [4.68, 4.68], "mean_tensile_surface_stress_averaged_over_directions_N_per_m": 0.3, "outer_atoms_move_out_from_slab_middle_A": [{"Te": 0.21}, {"Te": 0.14}]}, "ground_state": {"method": "r²SCAN+rVV10", "program": "dft", "energy_above_hull_meV_per_atom": 5, "magnetic_order": "none"}, "notes_on_the_results": {"notes": ["Those differ slightly, which adds to the error of any difference between the runs, and can by itself fail a check.", "The values leave out spin–orbit coupling, which takes the crystal's gap from 0.21 to 0.00 eV, and can move both band edges. If it inverts the bands, the real face may have states that cross the gap.", "The remaining notes are on the crystal's structure and ground state.", "In r²SCAN+rVV10, a gap as narrow as this crystal's is often half the real one, or less."]}, "run_times": {"this_property": ["The learned potential PET-OMat, first guess at the structure, which DFT may not use (12 atoms): 8 s on 4 vCPUs (Intel Xeon).", "The learned potential PET-OMat, screening and relaxations of candidate slabs, 3 runs (at most 128 atoms): from 96 s (1 face) to 3.7 min (14 faces) on 16 vCPUs, summing to 7.6 min.", "r²SCAN+rVV10 single point, 6 runs: from 38 s (12 atoms, 80 k-points) to 1.9 min (36 atoms, 16 k-points, cell with vacuum) on 4 vCPUs, summing to 7.4 min.", "r²SCAN+rVV10 single point (36 atoms, 16 k-points, cell with vacuum): 75 s on 16 vCPUs (Intel Xeon).", "r²SCAN+rVV10 single point (96 atoms, 9 k-points, cell with vacuum): 7 s on one H100 GPU.", "r²SCAN+rVV10 relaxation in a fixed cell (24 atoms, 9 k-points, cell with vacuum, 4 steps): 4.8 min on 4 vCPUs (AMD EPYC 7R13).", "r²SCAN+rVV10 relaxation in a fixed cell, 2 runs (9 k-points, cell with vacuum, 6 steps): 5 s (24 atoms) and 6 s (36 atoms) on one H100 GPU.", "r²SCAN+rVV10 single point with band energies (36 atoms, 16 k-points, bands at 20 k-points, cell with vacuum): 6 s on one H100 GPU.", "r²SCAN+rVV10 single point with band energies, 2 runs (12 atoms, bands at 1 k-point): 27 s (36 k-points) and 40 s (60 k-points) on 4 vCPUs (Intel Xeon Platinum 8488C).", "HSE06 single point (12 atoms, 36 k-points): 19 s on 16 vCPUs (AMD EPYC).", "HSE06 single point with band energies (12 atoms, 36 k-points, bands at 5 k-points): 2.1 min on 16 vCPUs (Intel Xeon).", "HSE06 single point (24 atoms, 9 k-points, cell with vacuum): 16 min on 16 vCPUs (Intel Xeon).", "r²SCAN+rVV10 relaxation in a fixed cell, 9 runs (cell with vacuum): from 39 s (24 atoms, 9 k-points, 6 steps) to 3.3 min (96 atoms, 4 k-points, 6 steps) on 16 vCPUs (AMD EPYC), summing to 13 min.", "r²SCAN+rVV10 single point, 17 runs: from 13 s (24 atoms, 9 k-points, cell with vacuum) to 2.5 min (96 atoms, 9 k-points, cell with vacuum) on 16 vCPUs (AMD EPYC), summing to 19 min.", "r²SCAN+rVV10 single point with band energies, 4 runs (cell with vacuum): from 72 s (36 atoms, 16 k-points, bands at 20 k-points) to 6.2 min (96 atoms, 9 k-points, bands at 12 k-points) on 16 vCPUs (AMD EPYC), summing to 13 min.", "HSE06 single point, 4 runs (cell with vacuum): from 1.9 min (24 atoms, 9 k-points) to 6.0 min (60 atoms, 4 k-points) on 16 vCPUs (AMD EPYC), summing to 13 min.", "Together these used 23 vCPU-hours and 23 s of an H100.", "These runs were for 5 cuts of its faces together."]}}